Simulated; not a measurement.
{"formula": "VFe3Ni4", "space_group": "I4/mmm", "property": "optical response and colour of a metal", "method": {"name": "r²SCAN", "program": "dft", "known_error": "In our tests on 21 metals, its reflectance near 633 nm missed the measured one by 4 percentage points in the median, but by 19 to 28 in copper, TiN and AuAl₂, and in an earlier test by 38 in VN."}, "notes": ["The spectrum is that of independent particles, without local fields or spin–orbit coupling. The free electrons' damping isn't calculated, but taken as 0.1 eV. The transitions between bands are smeared by 0.1 eV, and their lifetimes, which would smooth peaks and dips, are left out.", "A reflectance is a flat surface's at normal incidence, and the colour is that of its mirror reflection in daylight. They and ε are means over polarisations. The film is free-standing and has that mean ε, and the sunlight is AM1.5G. The sphere is far smaller than the wavelength, and a value for a range is a mean over photon energy.", "These are the figures of the magnetic order that is given, and can change much with that order. The plasma energy and colour can be far off if the moments are false.", "The lowest plasmon is taken as the first energy at which ε₁ rises through zero with an ε₂ under 2, or under 5 if that zero is sharp. The strongest peak of energy loss can lie far higher. Over 8 eV ε₁ often grazes zero, so the plasmon can be many eV wide, and another zero could have counted. Its energy hasn't been tested against measurement.", "The remaining notes are on the crystal's structure and ground state.", "r²SCAN puts the magnetic metals Cr, Fe and Co too low in energy beside many of their compounds, so one that has been made can seem unstable, most of all where that element is among its competing phases.", "r²SCAN can give a metal moments that are too large, or that the real one lacks, and can choose the wrong order."], "values": {"unscreened_plasma_energy_of_free_electrons_eV": 4.68, "least_unscreened_plasma_energy_over_polarisations_eV": 3.62, "polarisation_of_plasmon_and_onset": "across c", "lowest_plasmon_eV": 12.45, "interband_onset_eV": null, "reflectance_percent": {"450 nm": 62, "550 nm": 66, "633 nm": 69, "650 nm": 68}, "permittivity_at_633_nm": {"ε1": -7.6, "ε2": 45}, "interband_ε2": {"0.5 eV": 49, "0.75 eV": 34, "1 eV": 30, "1.25 eV": 35, "1.5 eV": 42, "2 eV": 42, "3 eV": 21, "5 eV": 5.8}, "plasmonic_quality_−ε1/ε2_at_633_nm": 0.17, "colour_CIELAB": {"L*": 85, "a*": 0, "b*": 4, "C*": 4}, "sunlight_absorbed_by_an_opaque_piece_percent": 36, "daylight_through_a_10_nm_film_percent": 12, "width_of_hyperbolic_range_eV": 0.0, "absorption_of_a_small_sphere_in_water_um2_per_um3": {"400 to 700 nm": 9.7, "700 to 1350 nm": 3.0}, "mean_interband_ε2_from_800_to_2500_nm": 36}, "structure": {"cell": {"a": 3.533, "c": 14.459}, "sites": [["V", "2a", 0, 0, 0], ["Fe", "2b", 0, 0, 0.5], ["Fe", "4e", 0, 0, 0.2518], ["Ni", "8g", 0, 0.5, 0.1248]], "relaxed_in": "r²SCAN", "starting_structure": "a calculated one from the Alexandria database"}, "ground_state": {"method": "r²SCAN", "program": "dft", "energy_above_hull_meV_per_atom": 22, "magnetic_order": "ferrimagnetic"}, "notes_on_the_results": {"notes": ["The free electrons' plasma energy is 4.68 eV (5.1 across c and 3.6 along c). The plasmon is given for light polarised across c, where the crystal conducts best. That polarisation's ε₁ first rises through zero at 0.88 eV, but with an ε₂ of 34 that is too damped to count as a plasmon. The lowest zero that is sharp, or has little loss, is the plasmon at 12.45 eV.", "Up to 8 eV, the mean ε₂ of the transitions between bands has local peaks of 50 at 1.8 eV and 4.8 at 7.2 eV. For light polarised across c, the ε₂ of the transitions between bands is already over 1 at 0.3 eV, the lowest energy that is looked at, so no onset is given. A clear window, in which it stays under 1 just above the plasmon, is looked for only where the plasmon lies under 5 eV.", "The absorption of a small sphere of it in water has no strong, clear peak between 0.5 and 5 eV, but rises to 87 μm² per μm³ by 5 eV. The sphere's plasmon needs ε₁ near −3.5 and a small ε₂.", "From 1.80 eV to 1.90 eV, ε₁ is negative for one polarisation and positive for another. But to count as hyperbolic it has to be larger in size than ε₂ in both, and no such range is 0.05 eV wide. Within that stretch it comes nearest at 1.86 eV, where ε is −3.9 + 46i across c and 5.2 + 55i along c."]}, "run_times": {"this_property": ["r²SCAN single point with independent-particle optics (8 atoms, 1,125 k-points, 143 bands, k·p interpolation between the k-points, spin-polarised): 3.8 min on 4 vCPUs (AMD EPYC)."]}}